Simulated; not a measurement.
{"formula": "Ca2ZnIn", "space_group": "Fm-3m", "property": "optical response and colour of a metal", "method": {"name": "r²SCAN", "program": "dft", "known_error": "In our tests on 21 metals, its reflectance near 633 nm missed the measured one by 4 percentage points in the median, but by 19 to 28 in copper, TiN and AuAl₂, and in an earlier test by 38 in VN."}, "notes": ["The spectrum is that of independent particles, without local fields or spin–orbit coupling. The free electrons' damping isn't calculated, but taken as 0.1 eV. The transitions between bands are smeared by 0.1 eV, and their lifetimes, which would smooth peaks and dips, are left out.", "A reflectance is a flat surface's at normal incidence, and the colour is that of its mirror reflection in daylight. They and ε are means over polarisations. The film is free-standing and has that mean ε, and the sunlight is AM1.5G. The sphere is far smaller than the wavelength, and a value for a range is a mean over photon energy. The dip is the lowest clear local minimum from 390 to 750 nm, and its place is only rough.", "The lowest plasmon is taken as the first energy at which ε₁ rises through zero with an ε₂ under 2, or under 5 if that zero is sharp. The strongest peak of energy loss can lie far higher. Over 8 eV ε₁ often grazes zero, so the plasmon can be many eV wide, and another zero could have counted. Its energy hasn't been tested against measurement."], "structure": {"cell": {"a": 7.515}, "sites": [["Ca", "8c", 0.25, 0.25, 0.25], ["Zn", "4a", 0, 0, 0], ["In", "4b", 0.5, 0.5, 0.5]], "relaxed_in": "r²SCAN", "starting_structure": "a calculated one from the Alexandria database"}, "values": {"unscreened_plasma_energy_of_free_electrons_eV": 5.46, "lowest_plasmon_eV": 10.66, "interband_onset_eV": null, "reflectance_percent": {"450 nm": 61, "550 nm": 50, "633 nm": 54, "650 nm": 55}, "permittivity_at_633_nm": {"ε1": -4.5, "ε2": 12}, "dip_in_reflectance": {"wavelength_nm": 560, "reflectance_percent": 49}, "interband_ε2": {"0.5 eV": 51, "0.75 eV": 17, "1 eV": 10, "1.25 eV": 8.7, "1.5 eV": 12, "2 eV": 12, "3 eV": 6.6, "5 eV": 4.7}, "plasmonic_quality_−ε1/ε2_at_633_nm": 0.36, "colour_CIELAB": {"L*": 78, "a*": 3, "b*": -7, "C*": 8}, "sunlight_absorbed_by_an_opaque_piece_percent": 35, "daylight_through_a_10_nm_film_percent": 33, "absorption_of_a_small_sphere_in_water_um2_per_um3": {"400 to 700 nm": 24, "700 to 1350 nm": 8.2}, "mean_interband_ε2_from_800_to_2500_nm": 15}, "ground_state": {"method": "r²SCAN", "program": "dft", "energy_above_hull_meV_per_atom": 30, "magnetic_order": "none"}, "notes_on_the_results": {"notes": ["With the transitions between bands, the lowest plasmon lies at 10.66 eV, where the mean ε₁ rises through zero and ε₂, with the free electrons' part, is 0.34.", "Up to 8 eV, the mean ε₂ of the transitions between bands has local peaks of 14 at 2.4 eV, 5.1 at 4.8 eV and 2.8 at 7.4 eV. It is already over 1 at 0.3 eV, the lowest energy that is looked at, so no onset is given. A clear window, in which it stays under 1 just above the plasmon, is looked for only where the plasmon lies under 5 eV.", "The absorption of a small sphere of it in water has no strong, clear peak between 0.5 and 5 eV, but rises to 111 μm² per μm³ by 5 eV. The sphere's plasmon needs ε₁ near −3.5 and a small ε₂."]}, "run_times": {"this_property": ["r²SCAN single point with independent-particle optics (4 atoms, 8×8×8 k-mesh, 63 bands, k·p interpolation between the k-points): 23 s on 4 vCPUs (AMD EPYC)."]}}